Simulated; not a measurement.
{"formula": "Ba4AlBi4", "space_group": "P4_2/nmc", "property": "plasma frequency and Fermi velocity", "method": {"name": "r²SCAN+rVV10", "program": "The DFT code and BoltzTraP2 26.3.1", "known_error": "In our tests on 28 metals, its plasma frequencies missed the measured ones by 13% in the median and were mostly too high, most of all in the magnets Fe and FeSn, at 1.7 and 2.6 times the measured."}, "notes": ["BoltzTraP2 interpolated the bands from 90 irreducible k-points. The sums over the Fermi surface are at 300 K, without spin–orbit coupling. The plasma frequency is Drude's, unscreened. All electrons are taken to have one mean free path λ, which isn't calculated. Correlations that make electrons heavier are left out."], "caution": "The crystal's structure or ground state is in some doubt; see the notes after the results.", "structure": {"origin_choice": 2, "cell": {"a": 10.108, "c": 7.29}, "sites": [["Ba", "8g", 0.25, 0.0142, 0.5524], ["Al", "2a", 0.75, 0.25, 0.75], ["Bi", "8g", 0.25, 0.5168, 0.0444]], "relaxed_in": "r²SCAN+rVV10", "starting_structure": "a calculated one from the Alexandria database"}, "values": {"plasma_frequency_eV": 1.73, "rms_fermi_velocity_1e5_m_per_s": 2.84, "resistivity_times_mean_free_path_1e-16_ohm_m2": 48.1, "lowest_plasma_frequency_eV": 1.66, "highest_plasma_frequency_eV": 1.77, "resistivity_times_mean_free_path_along_best_axis_1e-16_ohm_m2": 46.2, "resistivity_times_mean_free_path_along_worst_axis_1e-16_ohm_m2": 52.5}, "ground_state": {"method": "r²SCAN+rVV10", "program": "dft", "energy_above_hull_meV_per_atom": 43, "magnetic_order": "none"}, "notes_on_the_results": {"notes": ["The plasma frequency is 1.77 eV in the ab plane and 1.66 along c, with a root mean square of 1.73. On their own k-mesh, these sums have 0.59 states per eV and atom at the Fermi level.", "The resistivity times λ is 46.2 × 10⁻¹⁶ Ω m² in the ab plane and 52.5 along c, with a harmonic mean of 48.1.", "The remaining notes are on the crystal's structure and ground state.", "Spin–orbit coupling takes the ground state's density of states at the Fermi level from 0.60 to 0.43 per eV per atom. So large a change may come from a sharp peak, and is then unreliable."]}, "run_times": {"this_property": ["r²SCAN+rVV10 single point with band energies, 5 runs (18 atoms, 72 k-points): from 13 s (bands at 24 k-points) to 67 s (bands at 320 k-points) on 16 vCPUs (AMD EPYC), summing to 3.2 min.", "BoltzTraP2, band interpolation and Boltzmann transport, 3 runs (18 atoms, 10 bands): from 2 s (24 irreducible k-points) to 2 s (90 irreducible k-points) on 4 vCPUs (Intel Xeon), summing to 6 s.", "Together these used 51 vCPU-minutes."]}}